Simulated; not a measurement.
{"formula": "CuTaF6", "space_group": "C2/m", "property": "orbital make-up of the electronic states", "method": {"name": "r²SCAN+rVV10, with Löwdin's projections of the states", "program": "our DFT code", "known_error": "In our tests on 61 crystals, our DFT code and VASP agreed within 0.05 eV on a centre and 1 point on a share nine times in ten, but another choice of orbitals often changes a share by 10 to 60% of itself, and typically moves a centre by 0.1 eV, or by 0.3 for an early metal's d and 0.7 for a metal's p."}, "notes": ["Our DFT code projects the states on free atoms' orbitals, made orthogonal by Löwdin's method, and our own script averages over energy, so counts and shares are approximate.", "A shell's centre is the mean energy of the middle 80% of its filled states, over all its element's atoms, and its marks are the means around their 10% and 90% points. Its count includes its share of the bonds, so a formally empty shell has one too.", "What a shell has below the lowest energy that is counted, as in the 2s bands of N, O and F, is left out, so its count can be short.", "Energies are from the valence-band top, and states are counted down to −12 eV. A shell may have gaps between its marks, so its centre is a mean and needn't be a level. Weight in a distant band can pull a mark far out, and the centre too.", "The shares of the highest filled and the lowest empty state are means over any states that are degenerate with them. Those within 0.3 eV can differ, since a flatter band nearby can outweigh that state.", "The rest of the states lies in shells that aren't named, such as most elements' outer s, or in no orbital, as between the atoms. Most metals' empty p shells aren't projected on, so their neighbours' counts and shares take in part of that weight.", "These states are calculated without spin–orbit coupling, which would split Ta 5d.", "The remaining notes are on the crystal's structure and ground state.", "r²SCAN+rVV10 puts Cu's and Ag's filled d levels too high, so such a compound's gap is typically 1 to 2 eV too narrow, and can close.", "With spin–orbit coupling a gap in r²SCAN+rVV10 is usually too narrow, so it needn't be nearer the real one than the gap without."], "caution": "The crystal's structure or ground state is in some doubt; see the notes after the results.", "values": {"filled_shells": {"Cu 3d": {"electrons_per_atom": 9.8, "centre_eV": -0.57, "lower_mark_eV": -1.0, "upper_mark_eV": -0.2}, "Ta 5d": {"electrons_per_atom": 2.0, "centre_eV": -7.87, "lower_mark_eV": -9.0, "upper_mark_eV": -6.0}, "F 2p": {"electrons_per_atom": 5.5, "centre_eV": -6.53, "lower_mark_eV": -8.3, "upper_mark_eV": -5.3}}, "shares_within_0.3_eV_of_the_valence_band_top_percent": {"Cu 3d": 85, "F 2p": 5, "Ta 5d": 1, "the rest": 9}, "shares_within_0.3_eV_of_the_conduction_band_bottom_percent": {"Ta 5d": 72, "F 2p": 21, "Cu 3d": 1, "the rest": 6}, "shares_of_the_highest_filled_state_percent": {"Cu 3d": 85, "F 2p": 8, "the rest": 7}, "shares_of_the_lowest_empty_state_percent": {"Ta 5d": 73, "F 2p": 20, "the rest": 7}}, "structure": {"cell": {"a": 5.385, "b": 8.102, "c": 4.938, "beta": 94.22}, "sites": [["Cu", "2a", 0, 0, 0], ["Ta", "2d", 0, 0.5, 0.5], ["F", "4i", 0.2083, 0, 0.7049], ["F", "8j", 0.1509, 0.338, 0.7366]], "relaxed_in": "r²SCAN+rVV10", "starting_structure": "a calculated one from the Alexandria database"}, "ground_state": {"method": "r²SCAN+rVV10", "program": "our DFT code", "energy_above_hull_meV_per_atom": 91, "magnetic_order": "none"}, "notes_on_the_results": {"notes": ["The remaining notes are on the crystal's structure and ground state.", "Another structure of this formula, one built by analogy with a form of AgTaF₆, in space group P4_2/mcm, lies 11 meV per atom below the crystal."]}, "run_times": {"this_property": ["Our DFT code, r²SCAN+rVV10 single point with density of states (8 atoms, 180 k-points, 1,859-point k-mesh for the density of states): 15 s on 16 vCPUs (AMD EPYC)."]}}